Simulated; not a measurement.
{"formula": "Ba3Zn2In3", "space_group": "Cmcm", "property": "plasma frequency and Fermi velocity", "method": {"name": "r²SCAN", "program": "The DFT code and BoltzTraP2 26.3.1", "known_error": "In our tests on 28 metals, its plasma frequencies missed the measured ones by 13% in the median and were mostly too high, most of all in the magnets Fe and FeSn, at 1.7 and 2.6 times the measured."}, "notes": ["BoltzTraP2 interpolated the bands from 1396 irreducible k-points. The sums over the Fermi surface are at 300 K, without spin–orbit coupling. The plasma frequency is Drude's, unscreened. All electrons are taken to have one mean free path λ, which isn't calculated. Correlations that make electrons heavier are left out."], "caution": "The crystal's structure or ground state is in some doubt; see the notes after the results.", "structure": {"cell": {"a": 5.128, "b": 11.85, "c": 16.9}, "sites": [["Ba", "4c", 0, 0.0943, 0.25], ["Ba", "8f", 0, 0.3974, 0.1058], ["Zn", "8f", 0, 0.3007, 0.5978], ["In", "4c", 0, 0.7929, 0.25], ["In", "8f", 0, 0.119, 0.0366]], "relaxed_in": "r²SCAN", "starting_structure": "a guess, made by putting other elements into a known structure and scaling its cell"}, "values": {"plasma_frequency_eV": 2.3, "rms_fermi_velocity_1e5_m_per_s": 3.19, "resistivity_times_mean_free_path_1e-16_ohm_m2": 33.7, "lowest_plasma_frequency_eV": 1.91, "highest_plasma_frequency_eV": 2.65, "resistivity_times_mean_free_path_along_best_axis_1e-16_ohm_m2": 25.0, "resistivity_times_mean_free_path_along_worst_axis_1e-16_ohm_m2": 48.8}, "ground_state": {"method": "r²SCAN", "program": "dft", "energy_above_hull_meV_per_atom": 57, "magnetic_order": "none"}, "notes_on_the_results": {"notes": ["The plasma frequency is 2.65 eV along a, 2.28 along c and 1.91 along b, with a root mean square of 2.30. On their own k-mesh, these sums have 0.64 states per eV and atom at the Fermi level.", "The resistivity times λ is 25.0 × 10⁻¹⁶ Ω m² along a, 35.2 along c and 48.8 along b, with a harmonic mean of 33.7.", "The remaining notes are on the crystal's structure and ground state.", "Another structure of this formula, one from Alexandria in space group Cmcm too but with its atoms arranged differently, lies 15 meV per atom below the crystal."]}, "run_times": {"this_property": ["r²SCAN single point with band energies, 9 runs (16 atoms, 96 k-points): from 26 s (bands at 96 k-points) to 2.7 min (bands at 1,396 k-points) on 16 vCPUs (Intel Xeon), summing to 13 min.", "BoltzTraP2, band interpolation and Boltzmann transport, 5 runs (16 atoms, 8 bands): from 2 s (226 irreducible k-points) to 18 s (1,396 irreducible k-points) on 4 vCPUs (AMD EPYC), summing to 31 s.", "Together these used 3.4 vCPU-hours."]}}